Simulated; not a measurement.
{"formula": "Mg3Cu4Ge2", "space_group": "P-62m", "property": "plasma frequency and Fermi velocity", "method": {"name": "r²SCAN", "program": "The DFT code and BoltzTraP2 26.3.1", "known_error": "In our tests on 28 metals, its plasma frequencies missed the measured ones by 13% in the median and were mostly too high, most of all in the magnets Fe and FeSn, at 1.7 and 2.6 times the measured."}, "notes": ["BoltzTraP2 interpolated the bands from 816 irreducible k-points. The sums over the Fermi surface are at 300 K, without spin–orbit coupling. The plasma frequency is Drude's, unscreened. All electrons are taken to have one mean free path λ, which isn't calculated. Correlations that make electrons heavier are left out."], "structure": {"cell": {"a": 6.302, "c": 4.045}, "sites": [["Mg", "3f", 0.4178, 0, 0], ["Cu", "1a", 0, 0, 0], ["Cu", "3g", 0.7677, 0, 0.5], ["Ge", "2d", "1/3", "2/3", 0.5]], "relaxed_in": "r²SCAN", "starting_structure": "a calculated one from the Alexandria database"}, "values": {"plasma_frequency_eV": 5.52, "rms_fermi_velocity_1e5_m_per_s": 7.19, "resistivity_times_mean_free_path_1e-16_ohm_m2": 12.5, "lowest_plasma_frequency_eV": 5.0, "highest_plasma_frequency_eV": 6.44, "resistivity_times_mean_free_path_along_best_axis_1e-16_ohm_m2": 9.99, "resistivity_times_mean_free_path_along_worst_axis_1e-16_ohm_m2": 14.3}, "ground_state": {"method": "r²SCAN", "program": "dft", "energy_above_hull_meV_per_atom": 99, "magnetic_order": "none"}, "notes_on_the_results": {"notes": ["The plasma frequency is 5.00 eV in the ab plane and 6.44 along c, with a root mean square of 5.52. On their own k-mesh, these sums have 0.35 states per eV and atom at the Fermi level.", "The resistivity times λ is 14.3 × 10⁻¹⁶ Ω m² in the ab plane and 9.99 along c, with a harmonic mean of 12.5."]}, "run_times": {"this_property": ["r²SCAN single point with band energies, 2 runs (9 atoms, 490 k-points): 21 s (bands at 70 k-points) and 28 s (bands at 144 k-points) on 4 vCPUs (AMD EPYC).", "r²SCAN single point with band energies, 5 runs (9 atoms, 490 k-points): from 11 s to 36 s (both of those: bands at 320 k-points) on 16 vCPUs, summing to 93 s.", "BoltzTraP2, band interpolation and Boltzmann transport, 4 runs (9 atoms, 6 bands): from 10 s (70 irreducible k-points) to 23 s (816 irreducible k-points) on 4 vCPUs (Intel Xeon), summing to 59 s.", "Together these used 32 vCPU-minutes."]}}